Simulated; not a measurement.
{"formula": "BaCuTaSe4", "space_group": "P2_1/m", "property": "effective masses", "method": {"name": "r²SCAN+rVV10 without spin–orbit coupling or phonons, as the bare bands' conductivity masses, averaged over each edge's carriers at 300 K", "program": "The DFT code and BoltzTraP2 26.3.1", "known_error": "In our tests against HSE06 with spin–orbit coupling, r²SCAN's mean masses were 8% off for the electrons of 12 semiconductors and 13% off for the holes of nine, which were mostly too light."}, "notes": ["A carrier's mass is the harmonic mean over directions.", "The distance to the next band is the least at one k-point, among the states within 0.1 eV of the edge.", "Spin–orbit coupling on its heavy atoms can change the masses markedly.", "Coordinates of k are in the reciprocal axes of the conventional cell.", "The remaining notes are on the crystal's structure and ground state.", "r²SCAN+rVV10 puts Cu's and Ag's filled d levels too high, so such a compound's gap is typically 0.6 to 1.1 eV too narrow, and can close."], "structure": {"cell": {"a": 5.617, "b": 7.402, "c": 9.653, "beta": 106.68}, "sites": [["Ba", "2e", 0.1692, 0.25, 0.3516], ["Cu", "2e", 0.1388, 0.25, 0.7855], ["Ta", "2e", 0.6388, 0.25, 0.7871], ["Se", "2e", 0.7805, 0.25, 0.5696], ["Se", "2e", 0.9886, 0.25, 0.9936], ["Se", "4f", 0.3945, 0.5147, 0.7861]], "relaxed_in": "r²SCAN+rVV10", "starting_structure": "a calculated one from the Alexandria database"}, "values": {"electron_mass_mₑ": 1.3, "electron_masses_by_direction_mₑ": {"at 12° from a": 0.65, "along b": 1.9, "at 12° from the normal to the ab plane": 4.0}, "electron_density_of_states_mass_mₑ": 2.8, "effective_density_of_conduction_states_at_300_K_per_cm3": 1.2e+20, "conduction_bottom_at": "zone-boundary point k = (0, 0, 0.5)", "distance_to_the_next_conduction_band_eV": 0.01, "hole_mass_mₑ": 0.97, "hole_masses_by_direction_mₑ": {"along b": 0.45, "at 3° from a": 1.7, "at 3° from the normal to the ab plane": 3.4}, "hole_density_of_states_mass_mₑ": 1.3, "effective_density_of_valence_states_at_300_K_per_cm3": 3.8e+19, "valence_top_at": "zone-boundary point k = (0.5, 0, −0.5)", "distance_to_the_next_valence_band_eV": 0.35}, "ground_state": {"method": "r²SCAN+rVV10", "program": "dft", "energy_above_hull_meV_per_atom": 77, "magnetic_order": "none"}, "run_times": {"this_property": ["r²SCAN+rVV10 single point with band energies, 6 runs (14 atoms, 24 k-points): from 12 s (bands at 52 k-points) to 34 s (bands at 320 k-points) on 16 vCPUs (AMD EPYC), summing to 2.5 min.", "r²SCAN+rVV10 single point with band energies (14 atoms, 24 k-points, bands at 1 k-point): 15 s on 4 vCPUs (AMD EPYC).", "BoltzTraP2, band interpolation and Boltzmann transport (14 atoms, 6 bands, 689 irreducible k-points): 28 s on 4 vCPUs (AMD EPYC).", "Together these used 43 vCPU-minutes."]}}